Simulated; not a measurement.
{"formula": "HfZr2Ni4Ge4", "space_group": "Immm", "property": "orbital make-up of the electronic states", "method": {"name": "r²SCAN, with Löwdin's projections of the states", "program": "our DFT code", "known_error": "In our tests on 61 crystals, our DFT code and VASP agreed within 0.05 eV on a centre and 1 point on a share nine times in ten, but another choice of orbitals often changes a share by 10 to 60% of itself, and typically moves a centre by 0.1 eV, or by 0.3 for an early metal's d and 0.7 for a metal's p."}, "notes": ["Our DFT code projects the states on free atoms' orbitals, made orthogonal by Löwdin's method, and our own script averages over energy, so counts and shares are approximate.", "A shell's centre is the mean energy of the middle 80% of its filled states, over all its element's atoms, and its marks are the means around their 10% and 90% points. Its count includes its share of the bonds, so a formally empty shell has one too.", "Energies are from the Fermi level, and states are counted down to −12 eV, or −17 for Hf 5d, Zr 4d, Ge 4s and Ge 4p. A shell may have gaps between its marks, so its centre is a mean and needn't be a level. Weight in a distant band can pull a mark far out, and the centre too.", "Densities of states are of both spins, and are converged to about 5%, except beside narrow peaks and in dips. Those at the Fermi level are averaged over about 0.1 eV, so beside a steep edge they take in its tail.", "The rest of the states lies in shells that aren't named, such as most elements' outer s, or in no orbital, as between the atoms. Most metals' empty p shells aren't projected on, so their neighbours' counts and shares take in part of that weight.", "These states are calculated without spin–orbit coupling, which would split Hf 5d."], "values": {"filled_shells": {"Hf 5d": {"electrons_per_atom": 3.2, "centre_eV": -2.79, "lower_mark_eV": -7.7, "upper_mark_eV": -0.5}, "Zr 4d": {"electrons_per_atom": 3.1, "centre_eV": -2.88, "lower_mark_eV": -7.3, "upper_mark_eV": -0.7}, "Ni 3d": {"electrons_per_atom": 8.9, "centre_eV": -2.29, "lower_mark_eV": -3.9, "upper_mark_eV": -1.0}, "Ge 4s": {"electrons_per_atom": 1.3, "centre_eV": -9.74, "lower_mark_eV": -11.2, "upper_mark_eV": -5.9}, "Ge 4p": {"electrons_per_atom": 3.2, "centre_eV": -3.87, "lower_mark_eV": -6.3, "upper_mark_eV": -1.3}}, "states_at_the_fermi_level_per_eV_per_atom": 0.32, "mean_states_per_eV_per_atom_in_ranges_from_the_fermi_level": {"−1.5 to 0 eV": 0.7, "−0.3 to 0 eV": 0.33, "0 to 0.3 eV": 0.42, "0 to 1.5 eV": 0.45}, "shares_at_the_fermi_level_percent": {"Ni 3d": 49, "Zr 4d": 20, "Ge 4p": 18, "Hf 5d": 8, "Ge 4s": 2, "the rest": 4}, "states_at_the_fermi_level_per_eV_per_atom_of_its_element": {"Hf 5d": 0.28, "Zr 4d": 0.35, "Ni 3d": 0.42, "Ge 4s": 0.014, "Ge 4p": 0.16}}, "structure": {"cell": {"a": 3.916, "b": 6.476, "c": 12.91}, "sites": [["Hf", "2a", 0, 0, 0], ["Zr", "4j", 0.5, 0, 0.372], ["Ni", "8l", 0, 0.301, 0.3229], ["Ge", "4h", 0, 0.2015, 0.5], ["Ge", "4i", 0, 0, 0.2128]], "relaxed_in": "r²SCAN", "starting_structure": "a calculated one from the Open Quantum Materials Database"}, "ground_state": {"method": "r²SCAN", "program": "our DFT code", "energy_above_hull_meV_per_atom": 19, "magnetic_order": "none"}, "notes_on_the_results": {"notes": ["Within 1.5 eV of the Fermi level the density of states, per eV and atom and averaged over about 0.1 eV, is highest (1.44) at the lower end of that range. Within 1.5 eV of the Fermi level it is lowest (0.24) at −0.10 eV."]}, "run_times": {"this_property": ["Our DFT code, r²SCAN single point with density of states (11 atoms, 10×10×10 k-mesh, 18×18×18 k-mesh for the density of states): 81 s on 16 vCPUs (AMD EPYC)."]}}